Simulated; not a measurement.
{"formula": "HfO2", "space_group": "Fm-3m", "property": "barrier to an ion's migration", "of": {"ion": "O", "charge": -2, "mechanism": "interstitial", "path": "the easiest"}, "method": {"name": "a search for hops in the learned potential PET-MAD, which gave no path to be calculated in r²SCAN", "program": "UPET 0.3.1 and ASE 3.30", "known_error": "For insulators' own interstitials we have compared only four barriers with measurements, and plain r²SCAN was 0.2 to 0.4 eV too low for F in three fluorites, and 0.06 for Ag in AgBr."}, "notes": ["Within one search, any second potential only recalculates the energies, with no atom moved, and its figures aren't given here.", "The values leave out spin–orbit coupling.", "The remaining notes are on the crystal's structure and ground state.", "The gap in r²SCAN is typically 20 to 30% too narrow, by our tests."], "values": {"barrier_eV": null}, "structure": {"cell": {"a": 5.058}, "sites": [["Hf", "4a", 0, 0, 0], ["O", "8c", 0.25, 0.25, 0.25]], "relaxed_in": "r²SCAN", "starting_structure": "a calculated one from the Materials Project"}, "ground_state": {"method": "r²SCAN", "program": "dft", "energy_above_hull_meV_per_atom": 81, "magnetic_order": "none"}, "notes_on_the_results": {"notes": ["No barrier is given, since the perfect crystal is unstable in the learned potential PET-MAD: relaxed from small random shifts, its atoms end up to 0.2 Å from their sites, and its energy falls by 26 meV per atom, which is too far for the search to follow hops between those sites. That rests on structures that the potential relaxed and DFT didn't.", "The remaining notes are on the crystal's structure and ground state.", "The crystal lies 81 meV per atom above another structure of this formula, a measured one (COD 1528988) in space group P2_1/c."]}, "run_times": {"this_property": ["The learned potential PET-MAD, relaxations and nudged elastic bands for an interstitial's hops, unfinished (49 atoms): 32 s on 16 vCPUs (AMD EPYC)."]}}